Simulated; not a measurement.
{"defect": "a vacancy of O", "passivant": "H", "place": "2.6 Å into the amorphous Al₂O₃ from interface 1, amorphous Al₂O₃ under amorphous SiO₂", "stack": "amorphous Al₂O₃ on amorphous SiO₂", "series": ["the passivants of one O vacancy (at O194, a vacancy of O) in a stack of amorphous Al₂O₃ on amorphous SiO₂, by the passivant", "H at the O vacancy of amorphous Al₂O₃ in a stack of amorphous Al₂O₃ on amorphous SiO₂, by its depth at interface 1, amorphous Al₂O₃ under amorphous SiO₂"], "model": "The clean cell has 235 atoms and is 11.0 × 11.0 Å in the plane. It repeats 11 Å of amorphous Al₂O₃ and 13 Å of amorphous SiO₂, with no vacuum. The periodic stack has 11 Å of amorphous Al₂O₃ and 13 Å of amorphous SiO₂, with two abrupt interfaces and no hydrogen. Both glasses were melted and quenched together, with walls to keep their cations from mixing, on the learned potential NEP89, and then annealed on the learned potential PET-MAD, while a restraint kept the layers from polarising along the normal. This one was chosen from 8 that r²SCAN relaxed, by their energies, gaps, built-in fields and odd coordinations. r²SCAN aged it by keeping whichever of 140 local disturbances lowered it, and relaxed its atoms and its period at a fixed area. It is one model of many possible local structures.", "method": "Plane-wave PAW DFT in our DFT code, with waves that fade out about a cutoff of 510 eV and end at 561, the one k-point (¼, ¼, ¼) and 0.01 eV of Gaussian smearing. The meta-GGA r²SCAN and the screened hybrid HSE06 each relaxed all the atoms, at a fixed lattice. The learned potential PET-MAD, which knows no charge, relaxed 96 starts of the bare defect and 90 with the passivant, and proposed their forms. Rough neutral single points, and then the relaxed states' orbitals, suggested which charges could be stable with the Fermi level between about -0.3 and 5.7 eV on HSE06's scale below. No charge past ±4 was tried, nor past ±2 in a cell that differs from the clean one only by an O atom or an added H. r²SCAN relaxed the likeliest forms, and any that were built by rule, with the charge +2, +1, 0, −1 or −2 when bare and +3, +2, +1, 0 or −1 with the passivant. In each charge that the bare defect or the passivated one held, it also relaxed any new form among the lowest two that another learned potential found from those forms and 32 or more distortions. For the bare and the passivated defect that search had two rounds, whose starts and forms are counted together, repeats included. The second had more and other distortions, and handed up to twice as many forms to r²SCAN. Since the first binding energies suggested that the two cells had settled differently, each was then also started from the other's stable states, with the passivant taken out or put in as ions. At the last, a form in which the passivant had left the vacancy also counted if its charge lay at either of them. Where the passivant lay over 1.2 Å above or below the vacancy, and the fitted dipole put the charge towards that, the model of the images was centred where that dipole was least, of five points from one to the other. At the last, one or more charges were also relaxed from the next charge's atoms. HSE06 relaxed the lowest of them, and further starts. Each charge's lowest state was then solved again with a free spin and a search for lower electronic states. A charge counts only if it stays at the defect, and its periodic images are removed by this study's own solution of Komsa and Pasquarello's model for layered dielectrics. The single points are only of the charges that HSE06 holds. So small a cell can't show a shallow level. A layer's band edges are calculated apart, in the same functional on a k-mesh, and lined up by the potential at its inner atoms. They are the bulk material's, and lack a thin layer's confinement, though a monolayer's are those of the lone sheet. A crystal's have r²SCAN's shift from spin–orbit coupling, which nothing else has, and a glass's lie in the tails of its bands. No energy has vibrations or temperature.", "known_errors": "Against 10 measured activation energies of H₂'s reaction with dangling bonds and of the H's loss, with zero-point terms, HSE06 was 0.35 eV off on average (16% of their size). That missed our marks, but beat predicting no change between like cases. The others' mean misses were: HISS 0.36 eV (17%), r²SCAN 0.39 eV (18%). At the Si and Ge of a channel, its barriers counted from H₂ in the gas were on average 0.33 eV too low (21%), and its energies to free an H atom 0.48 eV too high (18%). Some of the measured barriers count from H₂ dissolved in the oxide, which could move that first error by 0.1 eV (6%) either way. Those are all in Si, SiGe, SiC or SiO₂, and no other material's, passivant's or step's energy was checked. r²SCAN's anharmonic X–H stretches were on average 2.6% from 12 measured ones, some of them on free surfaces. That failed our check, as it did no better between like cases than predicting no change. Against 10 measured levels of dangling bonds at Si and SiC under SiO₂, HSE06 was 0.58 eV off on average (28% of the gap). That failed our check, as it did no better between like cases than predicting no change. On Si its +1/0 levels were on average 0.31 eV too low (28%), and its 0/−1 levels 0.13 eV too high (12%). On SiC those of a C adatom over a second-layer C, which may not be the measured centre, were 2.01 eV too high (62%). Against 46 measured levels of main-group defects in bulk crystals, placed in the middle of such stacks' channels, HSE06 gave a value for 43, and was 0.13 eV off on average (7% of the gap). That missed our marks, but beat predicting no change between like cases. Against 24 measured levels of transition metals placed likewise, HSE06 was 0.18 eV off on average (13% of the gap). That passed our check. Against 9 measured levels in insulators, which are less surely assigned, HSE06 gave a value for 7, and was 0.54 eV off on average (8% of the insulator's calculated gap), mostly too low. That missed our marks, but beat predicting no change between like cases. Against 36 measured valence offsets at insulators, HSE06 was 0.73 eV off on average (36% of their size), mostly too low. That missed our marks, but beat predicting no change between like cases. HSE06's isotropic hyperfine couplings were a median of 22% from 9 measured ones. That missed our marks, but beat predicting no change between like cases. A 4×4 k-mesh moved r²SCAN's formation energies of seven defects by up to 0.03 eV (about 1%) in a stack on Si that is 12 Å wide, and a Si vacancy's by 0.18 eV (about 5%) in one of 11 Å. The search for forms had one round unless the method says two, and it can miss a lower one, above all in a glass. After one round, a harder search put some charge over 0.1 eV lower in r²SCAN in 18 of 70 random defects, by 0.55 eV on average (19% of those formation energies) and up to 1.3. After two, a third round did so in 8 of 50 others, by 0.47 eV on average (23% of those formation energies) and up to 1.0. A state with fewer than two unpaired electrons had our DFT code's light search for lower electronic states, and its standard one lowered none of 180 such states. In 139 defects, VASP's r²SCAN levels on the same structures differed by 0.02 eV on average (0.8% of the first layer's HSE06 gap). In 73 cases drawn at random, a wider search from another seed found a passivated form over 0.1 eV lower in r²SCAN for 21, by up to 3.44 eV (74% of its binding energy). In 69 cases, VASP's r²SCAN binding energy on the same structures differed by 0.03 eV on average (0.5%).", "notes": ["In HSE06's charge +3 the passivant has left the vacancy's neighbours, and bonds only to O96. That charge's energies and levels are those of the open vacancy with the passivant beside it.", "In HSE06's charge +2 the passivant has left the vacancy's neighbours, and bonds only to O71. That charge's energies and levels are those of the open vacancy with the passivant beside it.", "This site's other passivants may count from the higher form, so their energies needn't compare with these.", "The lone interstitial: In HSE06's charge +1 it brings the new bonds Al15–O217 and O175–H236. In HSE06's charge −1 it brings the new bonds Al32–H236 and Al44–H236.", "Bare: In HSE06 these atoms have left their sites in the clean stack, by up to 1.7 Å: in charge +2, Al13 and O188; in charge −1 and −2, Al13. The energies and levels of such a charge include that rearrangement.", "Bare: In HSE06's charge +2, −1 and −2 the stack has rebonded well beyond the defect, and an atom over 5 Å away has moved by over 1 Å. Its energy and levels include that rearrangement.", "Bare: No vacancy was annealed. An ionic glass can close up around an ionised one, so charge +2 may reach lower forms, which would raise its levels. In two bulk cells of amorphous IGZO, anneals gained 0.5 to 0.9 eV, though much of that may have been the glass's own ageing.", "Bare: A level within about 1 eV of an edge of amorphous Al₂O₃ may be that of a carrier which the glass traps by itself, beside the defect.", "Bare: At a level outside the gap of amorphous Al₂O₃, one of the two charges would in time give its carrier to those bands. It stays at the defect here, since this thin cell's gap is wider or its own atoms hold it.", "With the passivant: In HSE06 these atoms have left their sites in the clean stack, by up to 2.7 Å: in charge +3, Al13 and O188; in charge 0, H236; in charge −1, H236 and Al13. The energies and levels of such a charge include that rearrangement.", "With the passivant: In HSE06's charge +3 and −1 the stack has rebonded well beyond the defect, and an atom over 5 Å away has moved by over 1 Å. Its energy and levels include that rearrangement.", "With the passivant: In HSE06 the far atoms' potential fits the model of charge −1 poorly, so its correction is less sure.", "With the passivant: A level within about 1 eV of an edge of amorphous Al₂O₃ may be that of a carrier which the glass traps by itself, beside the defect.", "The interstitial H that some binding energies count from isn't at the named place in every charge. In HSE06 its charge +1 lies 4.7 Å into the amorphous Al₂O₃ and its charge −1 lies 3.7 Å into the amorphous Al₂O₃."], "conventions": "Edges, levels and orbitals count from each functional's own valence edge of amorphous Al₂O₃, where that layer comes nearest to the bare defect, though a lone interstitial inside that layer counts from the edge at its own place. A built-in field makes that edge vary with depth, which moves any energy that changes the charge. A binding energy is what it takes to remove the passivant, and a reaction energy is negative where passivation gives energy off. An energy at an edge or at mid-gap has the Fermi level there in amorphous Al₂O₃, and each defect in its lowest held charge. Atoms keep their numbers in the clean stack, added ones follow those, and z runs across the layers. Each near atom is at its periodic image nearest the defect, so a bond may cross the cell's edge. An IAO charge is an atom's charge in our DFT code's intrinsic atomic orbitals.", "band_edges_eV": {"HSE06": {"amorphous Al₂O₃": {"valence": 0.0, "conduction": 5.44}, "amorphous SiO₂": {"valence": -0.52, "conduction": 6.95}}, "HISS": {"amorphous Al₂O₃": {"valence": 0.0, "conduction": 6.51}, "amorphous SiO₂": {"valence": -0.51, "conduction": 8.03}}, "TASK": {"amorphous Al₂O₃": {"valence": 0.0, "conduction": 6.12}, "amorphous SiO₂": {"valence": -0.52, "conduction": 7.98}}, "r²SCAN": {"amorphous Al₂O₃": {"valence": 0.0, "conduction": 4.37}, "amorphous SiO₂": {"valence": -0.51, "conduction": 5.85}}}, "binding_energy_eV": {"against a free H atom": {"with both in charge +1": {"HSE06": 3.64, "HISS": 3.74, "r²SCAN": 3.69}, "with both in charge 0": {"HSE06": 2.48, "HISS": 2.56, "r²SCAN": 2.67}, "with both in charge −1": {"HSE06": 3.74, "HISS": 3.84, "r²SCAN": 3.79}, "at the valence edge": {"HSE06": 4.69, "HISS": 5.36, "r²SCAN": 3.83}, "at mid-gap": {"HSE06": 2.07}, "at the conduction edge": {"HSE06": 2.88, "HISS": 2.71, "r²SCAN": 3.22}}, "against interstitial H, as found at one place 2.1 Å into the amorphous Al₂O₃": {"at the valence edge, where HSE06 gives that the charge +1": {"HSE06": 0.05, "r²SCAN": 0.07}, "at mid-gap, where HSE06 gives that the charge +1": {"HSE06": 0.15}}}, "reaction_energy_at_mid-gap_eV": {"exchanging atoms with H₂ molecules": {"HSE06": 0.19, "HISS": 0.16}}, "effect on the gap of amorphous Al₂O₃": {"bare, it has a deep level in the gap; with the passivant, it has a deep level in the gap, but in charge +3 the passivant has left the vacancy": ["HSE06", "HISS", "TASK", "r²SCAN"]}, "lowest_held_charges_as_the_Fermi_level_rises_through_that_gap": {"bare": {"HSE06": ["+2", "0", "−2"], "HISS": ["+2", "0", "−2"], "TASK": ["+2", "0", "−2"], "r²SCAN": ["+2", "0", "−2"]}, "passivated": {"HSE06": ["+3", "+1", "−1"], "HISS": ["+3", "+1", "−1"], "TASK": ["+3", "+1", "−1"], "r²SCAN": ["+3", "+1", "−1"]}}, "charge_transition_levels_eV": {"bare": {"+2/+1, which are never the lowest together in HSE06": {"HSE06": 4.29, "HISS": 4.94, "TASK": 3.58, "r²SCAN": 3.33}, "+2/0": {"HSE06": 4.09, "HISS": 4.81, "TASK": 3.51, "r²SCAN": 3.22}, "+1/0, which are never the lowest together in HSE06": {"HSE06": 3.88, "HISS": 4.68, "TASK": 3.44, "r²SCAN": 3.11}, "0/−1, which are never the lowest together in HSE06": {"HSE06": 5.46, "HISS": 6.35, "TASK": 5.17, "r²SCAN": 4.6}, "0/−2": {"HSE06": 5.02, "HISS": 5.86, "TASK": 4.84, "r²SCAN": 4.2}, "−1/−2, which are never the lowest together in HSE06": {"HSE06": 4.58, "HISS": 5.38, "TASK": 4.51, "r²SCAN": 3.8}}, "passivated": {"+3/+2, which are never the lowest together in HSE06": {"HSE06": 4.44, "HISS": 5.17, "TASK": 3.14, "r²SCAN": 3.45}, "+3/+1": {"HSE06": 2.67, "HISS": 3.28, "TASK": 1.54, "r²SCAN": 1.74}, "+2/+1, which are never the lowest together in HSE06": {"HSE06": 0.9, "HISS": 1.4, "TASK": -0.06, "r²SCAN": 0.03}, "+1/0, which are never the lowest together in HSE06": {"HSE06": 5.05, "HISS": 5.86, "TASK": 4.73, "r²SCAN": 4.12}, "+1/−1": {"HSE06": 4.62, "HISS": 5.46, "TASK": 4.3, "r²SCAN": 3.8}, "0/−1, which are never the lowest together in HSE06": {"HSE06": 4.2, "HISS": 5.06, "TASK": 3.86, "r²SCAN": 3.48}}}, "agreement_of_the_functionals": {"spread_of_the_binding_energy_at_mid-gap": "0.47 eV, or 23% of HSE06's binding energy", "all_give_the_reaction_with_the_elements_one_sign": false}, "bare_at_mid-gap_in_HSE06": [{"charge": "+2", "net_spin_moment_mu_B": 0, "atoms": [{"atom": "Al13", "bonds_angstrom": {"O224": 1.776, "O218": 1.777, "O128": 1.782, "O96": 1.827, "O98": 2.232}, "iao_charge": 1.36, "iao_charge_in_the_clean_stack": 1.37}, {"atom": "Al2", "bonds_angstrom": {"O62": 1.719, "O54": 1.814, "O112": 1.842, "O110": 1.859, "O166": 2.144}, "iao_charge": 1.35, "iao_charge_in_the_clean_stack": 1.37}, {"atom": "Al30", "bonds_angstrom": {"O177": 1.757, "O175": 1.757, "O60": 1.79, "O96": 1.812}, "bond_angles_degrees": [93.6, 94.8, 110.7, 114.0, 115.0, 129.9], "iao_charge": 1.38, "iao_charge_in_the_clean_stack": 1.33}, {"atom": "Al20", "bonds_angstrom": {"O188": 1.732, "O95": 1.769, "O70": 1.822, "O81": 1.863}, "bond_angles_degrees": [85.0, 87.3, 96.8, 116.6, 124.2, 143.2], "iao_charge": 1.41, "iao_charge_in_the_clean_stack": 1.32}, {"atom": "O175", "bonds_angstrom": {"Al30": 1.757, "Al25": 1.858, "Al36": 1.974}, "bond_angles_degrees": [90.4, 102.0, 137.0], "iao_charge": -0.92, "iao_charge_in_the_clean_stack": -0.85}, {"atom": "Al38", "bonds_angstrom": {"O98": 1.737, "O70": 1.754, "O96": 1.772, "O81": 1.804}, "bond_angles_degrees": [91.2, 101.2, 104.6, 106.2, 121.5, 128.1], "iao_charge": 1.36, "iao_charge_in_the_clean_stack": 1.34}, {"atom": "O128", "bonds_angstrom": {"Si132": 1.582, "Al13": 1.782}, "bond_angles_degrees": [155.2], "iao_charge": -0.89, "iao_charge_in_the_clean_stack": -0.93}, {"atom": "Al45", "bonds_angstrom": {"O72": 1.757, "O113": 1.778, "O172": 1.818, "O73": 1.854}, "bond_angles_degrees": [79.0, 95.5, 99.8, 100.0, 109.7, 160.1], "iao_charge": 1.38, "iao_charge_in_the_clean_stack": 1.32}], "distances_across_the_defect_angstrom": {"Al13–Al30": 3.49, "Al2–Al30": 4.88, "Al13–Al2": 5.56}, "new_bonds_angstrom": {"Al2–O110": 1.86, "Al2–O166": 2.14, "Al13–O98": 2.23, "Al13–O128": 1.78, "Al15–O115": 2.22, "Al15–O217": 1.92, "Al18–O92": 1.94, "Al22–O54": 2.08, "Al26–O188": 1.93, "Al38–O81": 1.8, "Al52–O71": 1.87}, "broken_bonds_angstrom": {"Al20–O175": 3.03, "Al38–O128": 2.68, "Al45–O71": 2.64, "Al49–O188": 4.18}, "largest_move_of_a_host_atom_angstrom": {"within 5 Å": 1.61, "beyond": 1.76}, "included_correction_for_periodic_images_eV": 0.39}], "passivated_in_HSE06": [{"charge": "+3", "net_spin_moment_mu_B": 0, "atoms": [{"atom": "H236", "bonds_angstrom": {"O96": 1.009}, "iao_charge": 0.4}, {"atom": "Al13", "bonds_angstrom": {"O218": 1.811, "O206": 1.827, "O128": 1.956, "O224": 1.999, "O171": 2.028, "O98": 2.173}, "iao_charge": 1.3, "iao_charge_in_the_clean_stack": 1.37}, {"atom": "O96", "bonds_angstrom": {"H236": 1.009, "Al30": 1.798, "Al38": 1.818}, "bond_angles_degrees": [112.1, 120.7, 124.0], "iao_charge": -0.79, "iao_charge_in_the_clean_stack": -0.89}, {"atom": "Al20", "bonds_angstrom": {"O188": 1.761, "O95": 1.788, "O70": 1.811, "O81": 1.839}, "bond_angles_degrees": [86.2, 87.0, 99.0, 114.9, 116.0, 151.5], "iao_charge": 1.4, "iao_charge_in_the_clean_stack": 1.32}, {"atom": "O175", "bonds_angstrom": {"Al30": 1.739, "Al25": 1.871, "Al36": 1.966}, "bond_angles_degrees": [91.4, 102.0, 132.0], "iao_charge": -0.91, "iao_charge_in_the_clean_stack": -0.85}, {"atom": "Al39", "bonds_angstrom": {"O196": 1.707, "O94": 1.723, "O122": 1.742, "O213": 1.805}, "bond_angles_degrees": [89.4, 97.2, 105.0, 106.5, 120.8, 128.3], "iao_charge": 1.37, "iao_charge_in_the_clean_stack": 1.32}, {"atom": "O206", "bonds_angstrom": {"Si133": 1.643, "Al13": 1.827, "Al6": 2.125}, "bond_angles_degrees": [102.8, 128.0, 129.1], "iao_charge": -0.89, "iao_charge_in_the_clean_stack": -0.91}, {"atom": "Al45", "bonds_angstrom": {"O72": 1.752, "O113": 1.767, "O172": 1.798, "O73": 1.829}, "bond_angles_degrees": [81.2, 99.4, 100.2, 100.4, 117.4, 156.3], "iao_charge": 1.39, "iao_charge_in_the_clean_stack": 1.32}], "new_bonds_angstrom": {"Al2–O110": 1.83, "Al2–O166": 2.15, "Al6–O189": 2.03, "Al13–O98": 2.17, "Al13–O128": 1.96, "Al13–O171": 2.03, "Al13–O206": 1.83, "Al15–O115": 2.25, "Al15–O217": 2.0, "Al18–O92": 2.0, "Al22–O54": 2.04, "Al26–O188": 1.87, "Al38–O81": 1.98, "Al52–O71": 1.83, "O96–H236": 1.01}, "broken_bonds_angstrom": {"Al13–O96": 3.19, "Al20–O175": 2.81, "Al39–O206": 3.07, "Al45–O71": 2.79, "Al49–O188": 3.97}, "largest_move_of_a_host_atom_angstrom": {"within 5 Å": 2.73, "beyond": 1.66}, "included_correction_for_periodic_images_eV": 1.0}, {"charge": "+2", "net_spin_moment_mu_B": 1, "atoms": [{"atom": "H236", "bonds_angstrom": {"O71": 0.99}, "iao_charge": 0.33}, {"atom": "Al13", "bonds_angstrom": {"O224": 1.765, "O218": 1.77, "O96": 1.78}, "bond_angles_degrees": [89.2, 110.4, 114.7], "iao_charge": 1.0, "iao_charge_in_the_clean_stack": 1.37}, {"atom": "Al20", "bonds_angstrom": {"O188": 1.751, "O81": 1.77, "O70": 1.813, "O95": 1.816}, "bond_angles_degrees": [98.9, 100.2, 102.3, 106.2, 106.4, 138.2], "iao_charge": 1.37, "iao_charge_in_the_clean_stack": 1.32}, {"atom": "O175", "bonds_angstrom": {"Al30": 1.75, "Al25": 1.871, "Al36": 2.01}, "bond_angles_degrees": [89.4, 104.1, 130.4], "iao_charge": -0.9, "iao_charge_in_the_clean_stack": -0.85}, {"atom": "Al34", "bonds_angstrom": {"O189": 1.693, "O106": 1.752, "O188": 1.859, "O62": 1.864}, "bond_angles_degrees": [85.4, 96.0, 106.6, 119.6, 122.5, 123.3], "iao_charge": 1.32, "iao_charge_in_the_clean_stack": 1.36}, {"atom": "O71", "bonds_angstrom": {"H236": 0.99, "Al9": 1.81, "Al45": 1.995}, "bond_angles_degrees": [98.1, 103.9, 130.7], "iao_charge": -0.77, "iao_charge_in_the_clean_stack": -0.91}, {"atom": "Al49", "bonds_angstrom": {"O208": 1.757, "O200": 1.76, "O112": 1.763, "O70": 1.796}, "bond_angles_degrees": [100.3, 106.9, 109.9, 109.9, 111.7, 118.2], "iao_charge": 1.36, "iao_charge_in_the_clean_stack": 1.33}, {"atom": "O188", "bonds_angstrom": {"Al20": 1.751, "Al15": 1.857, "Al34": 1.859}, "bond_angles_degrees": [93.9, 120.8, 144.1], "iao_charge": -0.9, "iao_charge_in_the_clean_stack": -0.91}], "new_bonds_angstrom": {"Al2–O110": 1.85, "Al2–O166": 2.28, "Al15–O217": 1.92, "Al18–O92": 1.97, "Al34–O188": 1.86, "O71–H236": 0.99}, "broken_bonds_angstrom": {"Al20–O175": 2.8, "Al34–O71": 2.49, "Al49–O188": 3.23}, "largest_move_of_a_host_atom_angstrom": {"within 5 Å": 1.22, "beyond": 0.7}, "hirshfeld_spins": {"Al13": 0.47}, "hyperfine_couplings_MHz": [{"atom": "Al13", "isotope": "Al-27", "isotropic": 1020.7, "principal_values": [977.5, 977.7, 1106.9]}, {"atom": "O71", "isotope": "O-17", "isotropic": -68.0, "principal_values": [-88.4, -57.9, -57.6]}, {"atom": "O96", "isotope": "O-17", "isotropic": -65.3, "principal_values": [-76.8, -60.0, -59.2]}, {"atom": "O224", "isotope": "O-17", "isotropic": -43.6, "principal_values": [-53.9, -38.4, -38.3]}], "localised_orbitals": [{"eV": 1.59, "spin": "up", "filling": 1.0, "share_on_the_near_atoms": 0.85, "largest_shares": {"Al13": 0.38, "H236": 0.24}}, {"eV": 4.24, "spin": "down", "filling": 0.0, "share_on_the_near_atoms": 0.7, "largest_shares": {"Al13": 0.29, "H236": 0.18, "O96": 0.05}}], "included_correction_for_periodic_images_eV": 0.47}, {"charge": "+1", "net_spin_moment_mu_B": 0, "atoms": [{"atom": "H236", "bonds_angstrom": {"Al13": 1.544}}, {"atom": "Al37", "bonds_angstrom": {"O101": 1.685, "O221": 1.784, "O99": 1.818, "O100": 1.848}, "bond_angles_degrees": [84.4, 93.4, 94.9, 122.7, 124.4, 126.2], "iao_charge": 1.39, "iao_charge_in_the_clean_stack": 1.35}, {"atom": "O197", "bonds_angstrom": {"Si155": 1.633, "Al27": 1.722}, "bond_angles_degrees": [162.2], "iao_charge": -0.94, "iao_charge_in_the_clean_stack": -0.89}], "new_bonds_angstrom": {"Al2–O110": 1.85, "Al3–O74": 2.15, "Al13–H236": 1.54, "Al18–O92": 2.14}, "broken_bonds_angstrom": {"Al37–O197": 2.93}, "largest_move_of_a_host_atom_angstrom": {"within 5 Å": 1.13, "beyond": 0.5}, "localised_orbitals": [{"eV": -0.43, "spin": "both", "filling": 1.0, "share_on_the_near_atoms": 0.76, "largest_shares": {"H236": 0.36, "O72": 0.12, "Al13": 0.06, "O71": 0.06}}], "near_atoms_angstrom": {"O62": [-0.63, -1.1, -0.57], "Al2": [0.95, -1.25, 0.25], "H236": [-0.3, 1.36, -1.09], "Al52": [-2.14, -0.63, 0.29], "O54": [1.83, -0.25, 1.36], "O178": [-2.33, 0.99, 0.87], "Al13": [-0.31, 2.66, -0.26], "O112": [2.14, -1.4, -1.04], "O166": [-0.28, 2.73], "Al34": [-0.84, -1.16, -2.39], "O224": [-0.1, 2.42, 1.48], "O110": [0.54, -2.88, 1.04], "O86": [-1.94, -1.89, 1.56], "Si156": [1.3, 0.01, 2.88], "O71": [-1.85, 0.23, -2.6], "O177": [2.09, 1.26, -2.41], "O106": [0.41, -0.68, -3.46], "Al27": [-5.47, 2.14, -7.69], "O221": [4.97, 3.8, -8.01], "O197": [-4.82, 1.79, -9.24], "O100": [-3.87, 4.6, -9.31], "O99": [5.35, -4.74, -8.93], "Si155": [-4.35, 0.99, -10.59], "Al37": [5.31, 4.56, -9.59], "O101": [4.62, 4.08, -11.05]}}, {"charge": "0", "net_spin_moment_mu_B": 1, "atoms": [{"atom": "H236", "bonds_angstrom": {"Al2": 1.602}, "iao_charge": -0.23}, {"atom": "Al13", "bonds_angstrom": {"O96": 1.806, "O218": 1.808, "O224": 1.814}, "bond_angles_degrees": [86.5, 102.2, 105.5], "iao_charge": 0.95, "iao_charge_in_the_clean_stack": 1.37}, {"atom": "Al2", "bonds_angstrom": {"H236": 1.602, "O112": 1.771, "O54": 1.788, "O110": 1.847}, "bond_angles_degrees": [100.7, 103.0, 109.7, 111.2, 113.1, 117.4], "iao_charge": 1.17, "iao_charge_in_the_clean_stack": 1.37}, {"atom": "O62", "bonds_angstrom": {"Al34": 1.76, "Al52": 1.806, "Al6": 1.913}, "bond_angles_degrees": [98.4, 110.3, 151.1], "iao_charge": -0.9, "iao_charge_in_the_clean_stack": -0.9}, {"atom": "Al37", "bonds_angstrom": {"O101": 1.689, "O221": 1.782, "O99": 1.815, "O100": 1.855}, "bond_angles_degrees": [84.3, 93.2, 95.9, 121.5, 123.2, 128.0], "iao_charge": 1.38, "iao_charge_in_the_clean_stack": 1.35}, {"atom": "O197", "bonds_angstrom": {"Si155": 1.63, "Al27": 1.727}, "bond_angles_degrees": [162.4], "iao_charge": -0.94, "iao_charge_in_the_clean_stack": -0.89}], "new_bonds_angstrom": {"Al2–O110": 1.85, "Al2–H236": 1.6, "Al3–O74": 2.11, "Al6–O62": 1.91, "Al18–O92": 2.07, "Al22–O54": 2.2}, "broken_bonds_angstrom": {"Al2–O62": 2.88, "Al37–O197": 2.99}, "largest_move_of_a_host_atom_angstrom": {"within 5 Å": 1.25, "beyond": 0.55}, "hirshfeld_spins": {"Al13": 0.54}, "hyperfine_couplings_MHz": [{"atom": "Al13", "isotope": "Al-27", "isotropic": 1426.6, "principal_values": [1382.8, 1383.4, 1513.5]}, {"atom": "O96", "isotope": "O-17", "isotropic": -89.6, "principal_values": [-103.9, -83.1, -81.9]}, {"atom": "O218", "isotope": "O-17", "isotropic": -43.7, "principal_values": [-55.0, -38.1, -37.8]}, {"atom": "O178", "isotope": "O-17", "isotropic": -23.4, "principal_values": [-31.3, -19.4, -19.4]}], "localised_orbitals": [{"eV": 3.29, "spin": "up", "filling": 1.0, "share_on_the_near_atoms": 0.76, "largest_shares": {"Al13": 0.53, "H236": 0.08}}], "included_correction_for_periodic_images_eV": 0.0}, {"charge": "−1", "net_spin_moment_mu_B": 0, "atoms": [{"atom": "H236", "bonds_angstrom": {"Al2": 1.577, "Al52": 1.895}, "bond_angles_degrees": [123.4], "iao_charge": -0.23}, {"atom": "Al2", "bonds_angstrom": {"H236": 1.577, "O112": 1.768, "O54": 1.797, "O110": 1.819}, "bond_angles_degrees": [100.2, 103.3, 104.9, 109.8, 117.6, 118.4], "iao_charge": 1.2, "iao_charge_in_the_clean_stack": 1.37}, {"atom": "O62", "bonds_angstrom": {"Al34": 1.736, "Al52": 1.827, "Al6": 1.875}, "bond_angles_degrees": [103.5, 110.1, 145.6], "iao_charge": -0.91, "iao_charge_in_the_clean_stack": -0.9}, {"atom": "Al5", "bonds_angstrom": {"O87": 1.754, "O79": 1.77, "O89": 1.795, "O100": 1.83}, "bond_angles_degrees": [99.7, 105.9, 110.1, 110.2, 113.9, 115.8], "iao_charge": 1.38, "iao_charge_in_the_clean_stack": 1.37}, {"atom": "O99", "bonds_angstrom": {"Al37": 1.718, "Al3": 1.783, "Al14": 1.979}, "bond_angles_degrees": [94.1, 96.3, 138.5], "iao_charge": -0.95, "iao_charge_in_the_clean_stack": -0.92}, {"atom": "Al8", "bonds_angstrom": {"O116": 1.814, "O207": 1.856, "O118": 1.862, "O125": 1.89, "O77": 1.938}, "iao_charge": 1.32, "iao_charge_in_the_clean_stack": 1.31}, {"atom": "O178", "bonds_angstrom": {"Al13": 1.796, "Al52": 1.811, "Al4": 2.008}, "bond_angles_degrees": [87.2, 134.5, 138.1], "iao_charge": -0.89, "iao_charge_in_the_clean_stack": -0.91}, {"atom": "Al13", "bonds_angstrom": {"O178": 1.796, "O218": 1.828, "O96": 1.905, "Al33": 2.749}, "bond_angles_degrees": [86.7, 90.3, 93.0, 117.0, 119.5, 123.5], "iao_charge": 0.91, "iao_charge_in_the_clean_stack": 1.37}], "new_bonds_angstrom": {"Al2–O110": 1.82, "Al2–H236": 1.58, "Al3–O74": 2.05, "Al5–O89": 1.8, "Al6–O62": 1.88, "Al13–Al33": 2.75, "Al13–O178": 1.8, "Al14–O99": 1.98, "Al16–O123": 1.99, "Al18–O92": 2.08, "Al22–O54": 2.07, "Al51–O73": 1.92, "Al52–H236": 1.89}, "broken_bonds_angstrom": {"Al2–O62": 2.92, "Al5–O99": 3.03, "Al8–O178": 2.94, "Al13–O224": 2.99, "Al29–O123": 2.53, "Al36–O175": 2.48, "Al37–O197": 3.01, "Al47–O116": 2.79}, "largest_move_of_a_host_atom_angstrom": {"within 5 Å": 1.43, "beyond": 1.14}, "localised_orbitals": [{"eV": 2.35, "spin": "both", "filling": 1.0, "share_on_the_near_atoms": 0.36, "largest_shares": {"Al13": 0.31, "Al33": 0.19, "Al45": 0.06, "O72": 0.06}}], "included_correction_for_periodic_images_eV": -0.01}], "hydrogen's_vibrations_in_r²SCAN": {"charge": "+1", "stretches_with_only_that_bond's_atoms_moving_per_cm": [{"bond": "Al13–H236", "length_angstrom": 1.545, "with_H": {"harmonic": 2129, "anharmonic_fundamental": 2088}, "with_D": {"harmonic": 1533, "anharmonic_fundamental": 1511}}], "harmonic_modes_of_its_H_with_all_other_atoms_held_per_cm": [552, 774, 2099], "their_zero_point_energy_eV": {"H": 0.212, "D": 0.15}}, "higher_forms_with_the_passivant": {"charge +3": {"HSE06": [{"eV_higher": 0.32, "net_spin_moment_mu_B": 0, "new_bonds_angstrom": {"Al2–O110": 1.83, "Al2–O166": 1.99, "Al6–O189": 1.99, "Al13–O98": 2.02, "Al13–O128": 1.77, "Al15–O115": 2.03, "Al15–O217": 1.86, "Al18–O92": 1.88, "Al20–O180": 2.16, "Al22–O54": 2.0, "Al26–O188": 1.98, "Al34–O188": 2.04, "Al38–O81": 1.83, "Al45–O106": 2.05, "Al52–O71": 1.77, "O62–H236": 0.96}, "broken_bonds_angstrom": {"Al20–O175": 3.27, "Al38–O128": 2.85, "Al45–O71": 2.93, "Al49–O188": 4.06, "Al52–O62": 2.35}}, {"eV_higher": 0.46, "net_spin_moment_mu_B": 0, "new_bonds_angstrom": {"Al2–O110": 1.86, "Al2–O166": 2.13, "Al6–O189": 1.98, "Al13–O98": 1.94, "Al13–O128": 1.83, "Al15–O115": 2.05, "Al15–O217": 1.87, "Al18–O92": 1.91, "Al20–O180": 2.15, "Al22–O54": 2.07, "Al26–O188": 1.97, "Al34–O188": 2.12, "Al38–O81": 1.81, "Al45–O106": 2.07, "Al52–O71": 1.79, "O57–H236": 1.01}, "broken_bonds_angstrom": {"Al20–O175": 3.25, "Al38–O128": 2.92, "Al45–O71": 2.69, "Al49–O188": 4.02}}, {"eV_higher": 0.51, "net_spin_moment_mu_B": 0, "new_bonds_angstrom": {"Al2–O110": 1.85, "Al2–O166": 2.11, "Al13–O98": 2.28, "Al13–O128": 1.76, "Al15–O115": 2.1, "Al15–O217": 1.86, "Al18–O92": 1.88, "Al20–O180": 2.18, "Al22–O54": 2.16, "Al26–O188": 2.11, "Al34–O188": 1.98, "Al38–O81": 1.83, "Al45–O106": 2.13, "Al52–O71": 2.0, "O71–H236": 0.96}, "broken_bonds_angstrom": {"Al20–O175": 3.24, "Al38–O128": 2.92, "Al45–O71": 2.74, "Al49–O188": 3.88}}], "r²SCAN": [{"eV_higher": 0.33, "net_spin_moment_mu_B": 0, "new_bonds_angstrom": {"Al2–O110": 1.83, "Al2–O166": 2.0, "Al6–O189": 2.0, "Al13–O98": 2.03, "Al13–O128": 1.78, "Al15–O115": 2.03, "Al15–O217": 1.86, "Al18–O92": 1.89, "Al20–O180": 2.2, "Al22–O54": 2.0, "Al26–O188": 1.98, "Al34–O188": 2.06, "Al38–O81": 1.84, "Al45–O106": 2.06, "Al52–O71": 1.78}, "broken_bonds_angstrom": {"Al20–O175": 3.25, "Al38–O128": 2.86, "Al45–O71": 2.93, "Al49–O188": 4.07, "Al52–O62": 2.32}}, {"eV_higher": 0.51, "net_spin_moment_mu_B": 0, "new_bonds_angstrom": {"Al2–O110": 1.84, "Al2–O166": 2.07, "Al13–O98": 2.26, "Al13–O128": 1.77, "Al15–O115": 2.08, "Al15–O217": 1.94, "Al18–O92": 1.8, "Al22–O54": 2.06, "Al26–O188": 1.99, "Al38–O81": 1.82, "Al45–O106": 2.08, "Al49–O129": 2.26, "Al52–O71": 1.89, "O177–H236": 0.98}, "broken_bonds_angstrom": {"Al18–O177": 2.97, "Al20–O175": 3.19, "Al38–O128": 2.72, "Al45–O71": 2.42, "Al49–O188": 4.14}}, {"eV_higher": 0.64, "net_spin_moment_mu_B": 0, "new_bonds_angstrom": {"Al2–O110": 1.87, "Al2–O166": 2.17, "Al6–O189": 2.1, "Al13–O98": 1.96, "Al13–O128": 1.84, "Al15–O115": 2.13, "Al15–O217": 1.91, "Al18–O92": 1.94, "Al22–O54": 2.06, "Al26–O188": 1.9, "Al38–O81": 1.79, "Al52–O71": 1.82, "O57–H236": 1.01}, "broken_bonds_angstrom": {"Al20–O175": 3.09, "Al38–O128": 2.83, "Al45–O71": 2.73, "Al49–O188": 4.13}}, {"eV_higher": 1.63, "net_spin_moment_mu_B": 0, "new_bonds_angstrom": {"Al2–O110": 1.84, "Al13–O178": 1.79, "Al15–O217": 2.19, "Al18–O92": 2.22, "Al19–O106": 2.03, "O57–H236": 1.01}, "broken_bonds_angstrom": {"Al4–O224": 3.13, "Al8–O178": 3.12, "Al47–O116": 2.98}}, {"eV_higher": 2.32, "net_spin_moment_mu_B": 0, "new_bonds_angstrom": {"Al2–O110": 1.83, "Al4–O196": 1.99, "Al13–O178": 1.66, "Al16–O123": 2.22, "Al36–O89": 1.94, "O96–H236": 0.99}, "broken_bonds_angstrom": {"Al4–O178": 3.43, "Al8–O178": 3.35, "Al36–O175": 3.07, "Al47–O116": 2.8}}, {"eV_higher": 2.42, "net_spin_moment_mu_B": 0, "new_bonds_angstrom": {"Al2–O110": 1.84, "Al18–O92": 1.92, "O177–H236": 1.04}, "broken_bonds_angstrom": {"Al18–O177": 2.78}}, {"eV_higher": 2.96, "net_spin_moment_mu_B": 0, "new_bonds_angstrom": {"Al2–O110": 1.81, "Al18–O92": 2.09, "O54–H236": 0.98}}]}, "charge +2": {"r²SCAN": [{"eV_higher": 0.23, "net_spin_moment_mu_B": 1, "new_bonds_angstrom": {"Al2–O110": 1.84, "Al18–O92": 2.07, "O71–H236": 1.03}}, {"eV_higher": 0.32, "net_spin_moment_mu_B": 1, "new_bonds_angstrom": {"Al2–O110": 1.84, "Al18–O92": 1.98, "O177–H236": 1.0}, "broken_bonds_angstrom": {"Al18–O177": 2.56}}, {"eV_higher": 0.84, "net_spin_moment_mu_B": 1, "new_bonds_angstrom": {"Al2–O110": 1.81, "Al18–O92": 2.18, "O54–H236": 0.98}}, {"eV_higher": 0.93, "net_spin_moment_mu_B": 1, "new_bonds_angstrom": {"Al2–O110": 1.84, "Al2–O166": 2.18, "Al18–O92": 2.1, "Al22–O54": 2.23, "O62–H236": 1.06}}]}, "charge +1": {"r²SCAN": [{"eV_higher": 0.25, "net_spin_moment_mu_B": 0, "new_bonds_angstrom": {"Al2–O110": 1.85, "Al2–O166": 2.28, "Al13–H236": 1.55, "Al15–O217": 1.91, "Al18–O92": 1.9, "Al22–O54": 2.19, "Al34–O188": 2.0, "Al45–O106": 2.16, "Al52–O71": 1.83}, "broken_bonds_angstrom": {"Al20–O175": 2.96, "Al45–O71": 2.67, "Al49–O188": 3.46}}, {"eV_higher": 0.61, "net_spin_moment_mu_B": 0, "new_bonds_angstrom": {"Al2–O110": 1.96, "Al2–O166": 2.2, "Al13–O178": 1.95, "Al13–H236": 1.7, "Al18–O92": 2.23, "Al22–O54": 2.29}, "broken_bonds_angstrom": {"Al4–O178": 2.8}}, {"eV_higher": 2.3, "net_spin_moment_mu_B": 0, "new_bonds_angstrom": {"Al2–Al13": 2.72, "O128–H236": 1.0}}, {"eV_higher": 2.57, "net_spin_moment_mu_B": 0, "new_bonds_angstrom": {"Al2–Al13": 2.51, "Al2–O110": 1.9, "Al6–O62": 1.96, "Al13–O166": 2.05, "Al13–O178": 1.76, "Al18–O92": 2.14, "Al22–O54": 2.14, "O96–H236": 0.98}, "broken_bonds_angstrom": {"Al2–O62": 2.88, "Al4–O178": 2.9, "Al13–O96": 3.65, "Al13–O218": 3.64}}, {"eV_higher": 2.78, "net_spin_moment_mu_B": 0, "new_bonds_angstrom": {"Al2–Al13": 2.67, "O54–H236": 0.98}}]}, "charge 0": {"r²SCAN": [{"eV_higher": 0.22, "net_spin_moment_mu_B": 1, "new_bonds_angstrom": {"Al2–O110": 1.89, "Al3–O74": 2.13, "Al6–O62": 1.95, "Al13–H236": 1.54, "Al18–O92": 2.09, "Al22–O54": 2.2}, "broken_bonds_angstrom": {"Al2–O62": 2.75, "Al37–O197": 2.97}}, {"eV_higher": 0.41, "net_spin_moment_mu_B": 1, "new_bonds_angstrom": {"Al2–O110": 1.85, "Al2–H236": 1.6, "Al3–O74": 2.06, "Al5–O89": 1.8, "Al6–O62": 1.93, "Al14–O99": 1.96, "Al16–O123": 1.99, "Al18–O92": 2.03, "Al22–O54": 2.16, "Al33–O113": 1.97, "Al44–O175": 2.19, "Al51–O73": 1.95}, "broken_bonds_angstrom": {"Al2–O62": 2.93, "Al5–O99": 3.06, "Al29–O123": 2.49, "Al36–O175": 2.9, "Al37–O197": 3.02}}, {"eV_higher": 0.62, "net_spin_moment_mu_B": 1, "new_bonds_angstrom": {"Al2–O110": 1.84, "Al3–O74": 2.14, "Al13–H236": 1.53, "Al18–O92": 2.14}, "broken_bonds_angstrom": {"Al37–O197": 2.94}}]}, "charge −1": {"r²SCAN": [{"eV_higher": 0.24, "net_spin_moment_mu_B": 0, "new_bonds_angstrom": {"Al2–O110": 1.84, "Al2–H236": 1.6, "Al3–O74": 2.06, "Al5–O89": 1.8, "Al6–O62": 1.9, "Al14–O99": 2.0, "Al16–O123": 2.01, "Al18–O92": 2.01, "Al22–O54": 2.17, "Al33–O113": 2.2, "Al51–O73": 1.94}, "broken_bonds_angstrom": {"Al2–O62": 2.88, "Al5–O99": 3.05, "Al29–O123": 2.49, "Al36–O175": 2.46, "Al37–O197": 2.98}}, {"eV_higher": 1.86, "net_spin_moment_mu_B": 0, "new_bonds_angstrom": {"Al2–Al52": 2.65, "Al2–O110": 1.94, "Al3–O74": 2.05, "Al5–O89": 1.8, "Al6–O62": 1.85, "Al13–Al33": 2.75, "Al13–O178": 1.8, "Al14–O99": 2.0, "Al15–O189": 2.16, "Al16–O123": 2.0, "Al18–O92": 2.04, "Al19–O106": 2.2, "Al22–O54": 2.11, "Al33–O113": 2.27, "Al51–O73": 1.93, "O224–H236": 0.98}, "broken_bonds_angstrom": {"Al2–O62": 2.87, "Al5–O99": 2.99, "Al8–O178": 3.07, "Al13–O224": 3.09, "Al29–O123": 2.64, "Al36–O175": 2.45, "Al37–O197": 3.04, "Al47–O116": 3.11}}, {"eV_higher": 2.76, "net_spin_moment_mu_B": 0, "new_bonds_angstrom": {"Al2–Al52": 2.62, "Al2–O110": 1.99, "Al3–O74": 2.05, "Al5–O89": 1.8, "Al6–O62": 1.84, "Al13–Al33": 2.77, "Al13–O178": 1.78, "Al14–O99": 2.0, "Al15–O189": 2.12, "Al16–O123": 2.0, "Al18–O92": 2.04, "Al19–O106": 2.18, "Al22–O54": 2.13, "Al51–O73": 1.93, "O57–H236": 1.02}, "broken_bonds_angstrom": {"Al2–O62": 2.87, "Al5–O99": 2.99, "Al8–O178": 3.02, "Al13–O224": 2.99, "Al29–O123": 2.64, "Al36–O175": 2.45, "Al37–O197": 3.06, "Al47–O116": 3.09}}, {"eV_higher": 3.04, "net_spin_moment_mu_B": 0, "new_bonds_angstrom": {"Al5–O89": 1.96, "Al13–Al33": 2.45, "Al13–O58": 1.83, "Al13–O125": 1.77, "Al51–O73": 2.03, "O96–H236": 1.01}, "broken_bonds_angstrom": {"Al9–O125": 2.63, "Al13–O96": 4.38, "Al13–O224": 4.0, "Al30–O175": 3.48, "Al33–O58": 2.67, "Al37–O197": 2.67}}, {"eV_higher": 3.21, "net_spin_moment_mu_B": 0, "new_bonds_angstrom": {"Al2–Al30": 2.64, "Al5–O89": 1.96, "Al33–O113": 2.2, "Al51–O73": 1.93, "O128–H236": 1.01}, "broken_bonds_angstrom": {"Al13–O224": 2.56, "Al30–O175": 3.25, "Al37–O197": 2.68, "Al51–O114": 2.47}}, {"eV_higher": 3.71, "net_spin_moment_mu_B": 0, "new_bonds_angstrom": {"Al2–Al30": 2.64, "Al5–O89": 1.99, "Al51–O73": 1.92, "O177–H236": 0.99}, "broken_bonds_angstrom": {"Al30–O175": 3.23, "Al37–O197": 2.62, "Al51–O114": 2.6}}, {"eV_higher": 3.9, "net_spin_moment_mu_B": 0, "new_bonds_angstrom": {"Al2–Al30": 2.62, "Al5–O89": 1.96, "Al33–O113": 2.2, "Al51–O73": 1.93, "O54–H236": 0.98}, "broken_bonds_angstrom": {"Al30–O175": 3.14, "Al37–O197": 2.67, "Al51–O114": 2.49}}]}}, "run_times": ["r²SCAN relaxation in our DFT code, 56 runs (234 to 236 atoms): 40 to 297 s each on 16 vCPUs (AMD EPYC, Intel Xeon).", "search of the defect's forms with the learned potential PET-MAD, 6 runs (234 to 236 atoms): 299 to 567 s each on 16 vCPUs (AMD EPYC, Intel Xeon).", "r²SCAN single point with a search for lower states in our DFT code, 9 runs (234 to 236 atoms): 67 to 192 s each on 16 vCPUs (AMD EPYC, Intel Xeon).", "r²SCAN rough single points on the proposed forms in our DFT code, 18 runs (234 to 236 atoms): 33 to 107 s each on 16 vCPUs (AMD EPYC, AMD EPYC 9755, Intel Xeon).", "relaxations with a learned potential, and not DFT, 26 runs (234 to 236 atoms): 4 to 22 s each on one shared H100.", "HSE06 relaxation in our DFT code, 5 runs (235 to 236 atoms): 15 to 19 s each on one H200.", "HSE06 single point with a search for lower states in our DFT code, 2 runs (235 to 236 atoms): 25 to 34 s each on one H200.", "HSE06 relaxation in our DFT code, 5 runs (234 atoms): 241 to 976 s each on 16 vCPUs (AMD EPYC, Intel Xeon).", "HSE06 single point with a search for lower states in our DFT code, 5 runs (234 atoms): 904 to 1,206 s each on 16 vCPUs (Intel Xeon).", "r²SCAN relaxation in our DFT code, 66 runs (234 to 235 atoms): 9 to 26 s each on one H100.", "r²SCAN single point with a search for lower states in our DFT code, 11 runs (234 to 235 atoms): 10 to 13 s each on one H100.", "HSE06 relaxation in our DFT code, 14 runs (234 to 236 atoms): 13 to 24 s each on one H100.", "HSE06 single point with a search for lower states in our DFT code, 12 runs (234 to 236 atoms): 25 to 44 s each on one H100.", "HISS single point with a search for lower states in our DFT code, 8 runs (234 to 235 atoms): 38 to 53 s each on one H100.", "HISS single point with a search for lower states in our DFT code (235 atoms): 36 s on one H200.", "HISS single point with a search for lower states in our DFT code, 2 runs (234 atoms): 622 to 657 s each on 16 vCPUs (AMD EPYC).", "TASK single point with a search for lower states in our DFT code, 8 runs (234 to 235 atoms): 10 to 13 s each on one H100.", "TASK single point with a search for lower states in our DFT code, 3 runs (234 to 235 atoms): 71 to 263 s each on 16 vCPUs (AMD EPYC, Intel Xeon).", "r²SCAN displacements of hydrogen in our DFT code (235 atoms): 419 s on 16 vCPUs (AMD EPYC 9755)."]}